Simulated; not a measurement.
{"formula": "SrPd7Bi2P2", "space_group": "C2/m", "property": "orbital make-up of the electronic states", "method": {"name": "r²SCAN, with Löwdin's projections of the states", "program": "our DFT code", "known_error": "In our tests on 61 crystals, our DFT code and VASP agreed within 0.05 eV on a centre and 1 point on a share nine times in ten, but another choice of orbitals often changes a share by 10 to 60% of itself, and typically moves a centre by 0.1 eV, or by 0.3 for an early metal's d and 0.7 for a metal's p."}, "notes": ["Our DFT code projects the states on free atoms' orbitals, made orthogonal by Löwdin's method, and our own script averages over energy, so counts and shares are approximate.", "A shell's centre is the mean energy of the middle 80% of its filled states, over all its element's atoms, and its marks are the means around their 10% and 90% points. Its count includes its share of the bonds, so a formally empty shell has one too.", "Energies are from the Fermi level, and states are counted down to −12 eV, or −17 for Bi 6s, Bi 6p and P 3p. A shell may have gaps between its marks, so its centre is a mean and needn't be a level. Weight in a distant band can pull a mark far out, and the centre too.", "Densities of states are of both spins, and are converged to about 5%, except beside narrow peaks and in dips. Those at the Fermi level are averaged over about 0.1 eV, so beside a steep edge they take in its tail.", "The rest of the states lies in shells that aren't named, such as most elements' outer s, or in no orbital, as between the atoms. Most metals' empty p shells aren't projected on, so their neighbours' counts and shares take in part of that weight.", "The empty d shell of Sr is projected on for the shares, and not for the counts.", "The d shell of Sr is wide enough to take in part of the neighbours' states, so its weight at the Fermi level can be too high.", "These states are calculated without spin–orbit coupling, which would split Bi 6p."], "structure": {"cell": {"a": 6.599, "b": 6.049, "c": 11.834, "beta": 90.43}, "sites": [["Sr", "2a", 0, 0, 0], ["Pd", "2b", 0, 0.5, 0], ["Pd", "4i", 0.3862, 0, 0.6102], ["Pd", "8j", 0.1148, 0.2435, 0.7604], ["Bi", "4i", 0.1763, 0, 0.4016], ["P", "4i", 0.3691, 0, 0.8209]], "relaxed_in": "r²SCAN", "starting_structure": "a calculated one from the Alexandria database"}, "values": {"filled_shells": {"Pd 4d": {"electrons_per_atom": 9.3, "centre_eV": -3.15, "lower_mark_eV": -5.1, "upper_mark_eV": -1.6}, "Bi 6s": {"electrons_per_atom": 1.8, "centre_eV": -11.02, "lower_mark_eV": -12.2, "upper_mark_eV": -4.1}, "Bi 6p": {"electrons_per_atom": 3.1, "centre_eV": -3.45, "lower_mark_eV": -5.4, "upper_mark_eV": -0.6}, "P 3p": {"electrons_per_atom": 3.8, "centre_eV": -4.5, "lower_mark_eV": -6.7, "upper_mark_eV": -0.7}}, "states_at_the_fermi_level_per_eV_per_atom": 0.4, "mean_states_per_eV_per_atom_in_ranges_from_the_fermi_level": {"−1.5 to 0 eV": 0.52, "−0.3 to 0 eV": 0.39, "0 to 0.3 eV": 0.41, "0 to 1.5 eV": 0.36}, "shares_at_the_fermi_level_percent": {"Pd 4d": 38, "P 3p": 20, "Bi 6p": 19, "Sr 4d": 6, "Bi 6s": 3, "the rest": 14}, "states_at_the_fermi_level_per_eV_per_atom_of_its_element": {"Sr 4d": 0.27, "Pd 4d": 0.26, "Bi 6s": 0.075, "Bi 6p": 0.46, "P 3p": 0.47}}, "ground_state": {"method": "r²SCAN", "program": "our DFT code", "energy_above_hull_meV_per_atom": 101, "magnetic_order": "none"}, "notes_on_the_results": {"notes": ["Within 1.5 eV of the Fermi level the density of states, per eV and atom and averaged over about 0.1 eV, is highest (0.67) at −1.40 eV. Within 1.5 eV of the Fermi level it is lowest (0.30) at +1.35 eV."]}, "run_times": {"this_property": ["Our DFT code, r²SCAN single point with density of states, 2 runs (12 atoms, 192 k-points, 1,350-point k-mesh for the density of states): 48 to 54 s each on 16 vCPUs.", "Of these, the runs added for the analysis of the shells (methods run: r²SCAN) used 14 vCPU-minutes.", "Of these, the runs added for the analysis of the Fermi level (methods run: r²SCAN) used 13 vCPU-minutes.", "A calculation may also rest on runs that weren't added for it."]}}